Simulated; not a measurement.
{"material": "amorphous SiO₂/largely crystalline HfO₂ with an oxide layer of 75% Dy and 25% Ba", "family": "dipole layers between amorphous silica and largely crystalline hafnia", "design": {"dopant": "Dy", "codopant": "Ba", "share": 25}, "added_cations_1e14_per_cm2": {"Ba": 1.81, "Dy": 5.44}, "method": "Learned potentials made this structure. NEP89 quenched the two films, and PET-MAD relaxed them, and then, with every mass set to 25 u, melted the middle of the stack at 5000 K, held it at 3200 K for 4.5 ps, cooled it to 1400 K in 9 ps and then to 100 K, and relaxed it. r²SCAN in our DFT code at 500 eV (PAW, Γ point, dipole correction) then relaxed it for up to 12 steps, towards 0.12 eV/Å. Atoms tagged 0 stayed where the potentials put them, and those tagged 2 moved as one body. The undoped stacks' and crystalline oxides' values were calculated beforehand in our DFT code, with the same PAW files. A threshold shift is the vacuum step of a blank, which is the same stack with a layer of HfO₂, less this stack's. The learned potential is poor for open 4f shells, so it melted Y in place of Dy, and only the DFT relaxation tells the two apart. There Dy is trivalent, with its 4f electrons held in the core, so their levels are left out of the gap.", "check_against_measurements": "This method missed its check: for six elements, differences between mean shifts were 0.32 V off, where 0.25 was allowed and predicting no change gives 0.44. That supports a large change's direction, and not its size. The other quantities are unchecked. No measured shift was compared for Ba. Measured with Dy alone, in other stacks: about −0.25 V from a 1 nm cap, of which an unknown share reached the interface (Van Elshocht et al., Journal of Vacuum Science and Technology B 27, 209, 2009).", "limits": "There is no silicon channel, gate metal or fixed charge, and the layer was put at the interface by hand. The potentials have no explicit long-range electrostatics. PET-MAD's energies favour large dipoles more than r²SCAN's do, so it probably exaggerates differences between layers. The slab's free faces can set its gap. The melt's height is fixed by an assumed volume for each oxide, which the added thickness mostly repeats.", "note": "This is one small glass. Its step scatters from glass to glass by 0.6 to 1.2 V, depending on the layer, so only the mean of many is a prediction. A state's shares are as our DFT code divides it among the atoms, and another division would give other shares.", "caution": "Some of these results are doubtful; see the notes after them.", "zero_of_the_shifts": "The blank only adds HfO₂ to HfO₂, which should shift nothing, yet its vacuum step lies 0.26 ± 0.05 V from that of the stack with no layer, for an unknown cause. So the zero of these shifts is unsure by about that much, and those from the blank were mostly more negative than the measured ones.", "threshold_shift_of_all_cells_V": {"mean": -0.667, "standard_error": 0.075, "cells": 128, "mean_from_the_stack_with_no_layer": -0.402}, "r2SCAN": {"vacuum_step_hafnia_less_silica_eV": -0.823, "slab_gap_eV": 4.231, "highest_filled_state_shares": {"O": 0.94, "Si": 0.0, "Hf": 0.01, "Ba": 0.01, "Dy": 0.03}, "lowest_empty_state_shares": {"O": 0.59, "Si": 0.03, "Hf": 0.14, "Ba": 0.1, "Dy": 0.14}, "threshold_shift_V": -1.031, "largest_force_left_eV_per_angstrom": 0.182, "dopants": {"Ba": {"effective_coordination_number": 5.08, "oxygen_bond_angstrom": 2.709, "share_of_its_oxygens_on_Si": 0.7, "share_of_its_oxygens_on_Hf": 0.1}, "Dy": {"effective_coordination_number": 5.14, "oxygen_bond_angstrom": 2.253, "share_of_its_oxygens_on_Si": 0.46, "share_of_its_oxygens_on_Hf": 0.42}}, "Si_O_Si_bridges": 43, "oxygens_on_one_Si": 10, "O_O_bonds": 0}, "structure_from_the_learned_potentials": {"cell_angstrom": [10.5, 10.5, 29.0], "elements": "O O O O O O O O O O Si O O Si O Si O Si Si Si O O Si O Si Si O O O O O O O O O Si Si Si Si O O O O Si Si Si Si O O O O O O Si O Si Si Si O Si Si O O O Si O O O O O O O Hf O O Hf O O O Hf Hf O Hf O Hf Hf Hf Hf O Hf O O Hf O O O Hf Hf Hf O O O O O O O O O O O O Hf Hf O Hf Hf O O O Hf O O Hf O O O O O Hf O O O O O O Hf O O Hf O O O O Hf O Ba O Dy Dy Ba Dy Dy O O O O O O O Dy O O Dy", "tags": "0000001010011001100101110011100000010111111100110101001010111010101111111112112222111122112121221122222111122212112212111111212121221221221122221111111111111111111", "positions_angstrom": [[5.554, 1.892, 6.057], [6.562, 4.452, 5.548], [10.26, 9.547, 7.494], [0.335, 1.472, 8.613], [4.855, 10.169, 7.421], [3.696, 0.195, 5.08], [9.56, 4.595, 11.645], [0.95, 10.071, 5.167], [1.869, 6.692, 15.729], [6.982, 8.707, 7.522], [5.445, 3.518, 6.351], [1.67, 9.04, 12.16], [5.101, 1.069, 11.033], [2.313, 3.588, 5.984], [0.058, 5.784, 7.759], [3.48, 7.505, 9.434], [2.161, 4.854, 12.804], [0.138, 5.9, 6.145], [1.889, 1.726, 8.216], [4.461, 7.476, 12.266], [4.656, 7.613, 8.326], [2.186, 6.772, 8.84], [3.402, 6.662, 16.24], [8.053, 3.845, 9.506], [2.177, 0.62, 5.54], [10.296, 10.442, 8.822], [5.738, 6.46, 12.523], [2.642, 0.582, 11.417], [8.514, 2.106, 11.408], [8.821, 9.131, 5.463], [3.919, 3.954, 5.893], [5.776, 3.847, 7.941], [0.394, 7.495, 5.795], [2.238, 0.575, 7.149], [6.264, 9.827, 5.281], [5.811, 10.11, 11.177], [7.304, 8.705, 5.908], [3.637, 1.705, 10.767], [0.88, 5.863, 9.221], [4.478, 7.851, 15.876], [8.937, 0.083, 9.717], [6.264, 5.699, 9.892], [3.238, 9.069, 9.839], [1.839, 3.883, 11.57], [7.601, 5.665, 5.991], [6.919, 4.729, 8.745], [8.724, 0.507, 11.298], [5.114, 9.007, 12.157], [7.612, 5.646, 7.613], [3.905, 6.878, 10.853], [9.173, 5.46, 5.544], [9.792, 0.025, 12.357], [2.057, 3.175, 7.532], [10.387, 9.056, 5.951], [0.845, 9.746, 9.796], [5.102, 0.3, 5.937], [6.747, 5.805, 11.445], [5.566, 8.991, 8.287], [1.446, 4.567, 10.081], [2.078, 9.658, 10.782], [8.35, 3.641, 11.106], [7.103, 7.134, 5.454], [3.485, 7.365, 13.467], [1.957, 2.213, 5.118], [9.66, 6.238, 11.681], [1.336, 4.87, 5.634], [5.99, 9.443, 9.746], [8.086, 6.748, 11.551], [3.45, 3.158, 11.445], [10.435, 6.652, 10.302], [3.116, 1.697, 9.258], [7.284, 10.35, 11.799], [4.943, 2.815, 18.771], [1.222, 9.636, 19.844], [6.587, 9.184, 17.995], [1.233, 7.052, 22.387], [9.729, 3.852, 19.137], [8.179, 1.409, 20.262], [8.232, 5.686, 23.863], [9.983, 4.387, 23.492], [4.735, 1.803, 22.39], [4.735, 5.683, 23.859], [10.194, 5.738, 19.669], [6.52, 1.406, 18.22], [3.162, 1.41, 16.386], [8.184, 7.948, 18.44], [6.481, 9.635, 23.489], [6.485, 4.39, 23.49], [1.138, 1.655, 20.256], [6.469, 0.004, 19.762], [6.481, 8.163, 22.097], [2.989, 2.057, 18.578], [1.232, 1.801, 22.392], [1.234, 6.886, 20.288], [1.231, 8.492, 23.912], [8.231, 0.434, 23.867], [4.633, 9.171, 17.336], [9.916, 10.437, 19.787], [9.981, 9.637, 23.49], [2.984, 2.912, 22.106], [9.983, 2.913, 22.104], [8.23, 8.492, 23.909], [4.736, 3.243, 23.917], [4.58, 9.65, 19.469], [2.848, 10.21, 17.592], [4.756, 6.946, 20.308], [6.752, 3.792, 19.395], [4.729, 0.434, 23.862], [9.983, 8.162, 22.1], [2.983, 8.164, 22.1], [0.95, 9.889, 14.849], [8.232, 7.051, 22.385], [1.021, 2.786, 18.601], [10.2, 6.831, 13.073], [4.732, 7.051, 22.386], [2.984, 4.387, 23.492], [8.162, 9.305, 20.05], [1.233, 5.682, 23.86], [7.83, 3.395, 16.72], [6.262, 5.703, 19.768], [9.675, 6.567, 17.988], [8.226, 6.629, 20.172], [2.992, 6.096, 19.613], [4.638, 2.744, 16.787], [8.234, 3.244, 23.917], [9.864, 1.405, 18.3], [9.98, 5.634, 21.905], [5.938, 3.475, 14.531], [8.233, 1.8, 22.392], [4.841, 1.529, 20.301], [1.232, 3.241, 23.92], [2.975, 0.385, 21.906], [4.412, 4.65, 19.303], [2.983, 5.636, 21.906], [9.978, 0.385, 21.907], [2.841, 0.216, 19.707], [4.732, 8.491, 23.913], [6.48, 0.385, 21.906], [8.196, 2.669, 18.574], [7.925, 6.421, 15.237], [1.23, 0.432, 23.864], [6.484, 5.635, 21.902], [6.485, 2.914, 22.103], [2.981, 9.638, 23.49], [7.057, 4.277, 11.884], [10.078, 5.296, 15.674], [2.922, 1.95, 14.455], [1.48, 7.886, 13.925], [1.195, 0.82, 13.141], [7.794, 8.579, 13.926], [6.449, 5.156, 15.98], [3.876, 3.889, 13.973], [4.883, 0.186, 16.047], [6.709, 6.419, 17.988], [4.134, 5.293, 15.746], [9.604, 9.316, 17.958], [0.946, 2.617, 11.946], [3.359, 7.008, 17.882], [8.27, 0.394, 15.391], [6.56, 1.729, 15.736], [1.19, 2.152, 16.67], [1.566, 4.728, 18.916], [10.14, 0.21, 16.373]]}, "structure_after_r2SCAN": {"cell_angstrom": [10.5, 10.5, 29.0], "elements": "O O O O O O O O O O Si O O Si O Si O Si Si Si O O Si O Si Si O O O O O O O O O Si Si Si Si O O O O Si Si Si Si O O O O O O Si O Si Si Si O Si Si O O O Si O O O O O O O Hf O O Hf O O O Hf Hf O Hf O Hf Hf Hf Hf O Hf O O Hf O O O Hf Hf Hf O O O O O O O O O O O O Hf Hf O Hf Hf O O O Hf O O Hf O O O O O Hf O O O O O O Hf O O Hf O O O O Hf O Ba O Dy Dy Ba Dy Dy O O O O O O O Dy O O Dy", "tags": "0000001010011001100101110011100000010111111100110101001010111010101111111112112222111122112121221122222111122212112212111111212121221221221122221111111111111111111", "positions_angstrom": [[5.554, 1.892, 6.057], [6.562, 4.452, 5.548], [10.26, 9.547, 7.494], [0.335, 1.472, 8.613], [4.855, 10.169, 7.421], [3.696, 0.195, 5.08], [9.561, 4.508, 11.643], [0.95, 10.071, 5.167], [1.268, 6.041, 15.577], [6.982, 8.707, 7.522], [5.445, 3.518, 6.351], [1.537, 8.883, 12.216], [4.977, 1.035, 11.111], [2.313, 3.588, 5.984], [0.058, 5.784, 7.759], [3.481, 7.381, 9.406], [1.725, 4.662, 12.75], [0.138, 5.9, 6.145], [1.889, 1.726, 8.216], [4.425, 7.372, 12.212], [4.656, 7.613, 8.326], [2.26, 6.546, 8.797], [2.706, 6.238, 16.281], [8.032, 3.82, 9.51], [2.177, 0.62, 5.54], [10.296, 10.442, 8.822], [5.852, 6.59, 12.45], [2.56, 0.412, 11.459], [8.366, 2.045, 11.43], [8.821, 9.131, 5.463], [3.919, 3.954, 5.893], [5.776, 3.847, 7.941], [0.394, 7.495, 5.795], [2.238, 0.575, 7.149], [6.264, 9.827, 5.281], [5.661, 10.066, 11.204], [7.304, 8.705, 5.908], [3.488, 1.605, 10.846], [0.899, 5.738, 9.199], [3.22, 7.719, 15.78], [8.893, 0.098, 9.676], [6.251, 5.687, 9.873], [3.1, 8.894, 9.864], [1.56, 3.678, 11.502], [7.601, 5.665, 5.991], [6.919, 4.729, 8.745], [8.578, 0.443, 11.258], [4.898, 8.976, 12.147], [7.612, 5.646, 7.613], [3.956, 6.737, 10.794], [9.173, 5.46, 5.544], [9.569, -0.143, 12.342], [2.057, 3.175, 7.532], [10.387, 9.056, 5.951], [0.761, 9.707, 9.849], [5.102, 0.3, 5.937], [6.785, 5.811, 11.4], [5.566, 8.991, 8.287], [1.322, 4.356, 9.985], [1.979, 9.494, 10.833], [8.313, 3.589, 11.108], [7.103, 7.134, 5.454], [3.419, 7.036, 13.347], [1.957, 2.213, 5.118], [9.713, 6.158, 11.677], [1.336, 4.87, 5.634], [5.886, 9.442, 9.762], [8.163, 6.689, 11.416], [3.216, 3.029, 11.548], [10.571, 6.566, 10.348], [3.057, 1.649, 9.311], [7.15, 10.272, 11.77], [4.23, 2.41, 18.694], [0.493, 9.224, 19.737], [5.844, 8.769, 17.873], [0.476, 6.58, 22.306], [8.993, 3.409, 19.133], [7.433, 0.958, 20.168], [7.476, 5.214, 23.782], [9.226, 3.915, 23.411], [3.979, 1.331, 22.309], [3.979, 5.211, 23.778], [9.436, 5.311, 19.588], [5.802, 0.993, 18.113], [2.444, 1.091, 16.313], [7.471, 7.54, 18.298], [5.724, 9.164, 23.408], [5.729, 3.918, 23.409], [0.405, 1.225, 20.178], [5.749, -0.428, 19.66], [5.725, 7.691, 22.016], [2.256, 1.695, 18.496], [0.475, 1.329, 22.31], [0.481, 6.442, 20.22], [0.475, 8.02, 23.831], [7.474, -0.038, 23.785], [3.872, 8.879, 17.25], [9.188, 10.004, 19.685], [9.224, 9.165, 23.409], [2.227, 2.441, 22.024], [9.226, 2.441, 22.023], [7.473, 8.021, 23.828], [3.98, 2.771, 23.835], [3.842, 9.252, 19.362], [2.107, 9.886, 17.539], [4.015, 6.515, 20.236], [6.037, 3.391, 19.282], [3.973, -0.038, 23.781], [9.226, 7.691, 22.019], [2.226, 7.692, 22.019], [0.674, 9.738, 14.882], [7.476, 6.579, 22.304], [0.283, 2.391, 18.543], [10.109, 6.772, 13.106], [3.975, 6.58, 22.304], [2.227, 3.915, 23.411], [7.438, 8.863, 19.924], [0.477, 5.21, 23.779], [7.183, 2.995, 16.654], [5.53, 5.292, 19.679], [8.95, 6.131, 17.902], [7.479, 6.201, 20.077], [2.247, 5.622, 19.611], [3.934, 2.412, 16.711], [7.477, 2.772, 23.835], [9.162, 0.99, 18.213], [9.224, 5.162, 21.823], [5.382, 3.17, 14.462], [7.476, 1.328, 22.31], [4.098, 1.099, 20.209], [0.476, 2.769, 23.838], [2.219, -0.087, 21.824], [3.678, 4.195, 19.323], [2.226, 5.164, 21.824], [9.222, -0.087, 21.825], [2.105, -0.167, 19.626], [3.976, 8.019, 23.832], [5.723, -0.087, 21.824], [7.482, 2.24, 18.504], [7.439, 6.158, 15.173], [0.473, -0.039, 23.783], [5.728, 5.163, 21.821], [5.729, 2.442, 22.021], [2.225, 9.166, 23.409], [7.06, 4.293, 11.899], [9.554, 4.891, 15.452], [2.332, 1.818, 14.438], [1.485, 7.716, 14.044], [0.957, 0.598, 13.087], [7.809, 8.356, 13.756], [6.001, 4.822, 15.921], [3.33, 3.72, 14.03], [4.157, -0.123, 15.976], [5.983, 6.017, 17.892], [3.737, 5.097, 15.789], [8.881, 8.928, 17.809], [0.718, 2.348, 11.757], [2.661, 6.518, 17.882], [7.708, 0.113, 15.297], [5.911, 1.376, 15.641], [0.459, 1.844, 16.584], [0.815, 4.313, 18.841], [9.564, -0.115, 16.293]]}, "notes_on_the_results": {"known_limit": "Where our DFT code holds a lanthanide's 4f shell in the core, it uses pslibrary's PAW files with an added f projector. That projector was set by agreement with VASP, so a repeat in VASP isn't wholly independent. "}, "run_times": ["melt and quench of 2 cells with the learned potential PET-MAD, 64 runs (163 atoms): 2,041 to 4,757 s each on 4 vCPUs (AMD EPYC, Intel Xeon).", "r²SCAN relaxation in our DFT code, 128 runs (163 atoms): 119 to 1,450 s each on 16 vCPUs (AMD EPYC, Intel Xeon).", "HSE06 single point in our DFT code, 4 runs (163 atoms): 458 to 1,595 s each on 16 vCPUs (AMD EPYC, Intel Xeon)."]}